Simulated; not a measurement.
{"formula": "FeTiF6", "space_group": "C2", "property": "band gap and magnetic moments under pressure", "method": {"name": "r²SCAN+U (U = 2.5 eV on Fe and 1.4 eV on Ti), from cells of slightly less and more volume with the shape and atoms relaxed, at 0 K", "program": "dft", "known_error": "In our tests of r²SCAN on nine mostly stiff crystals without moments, the gap's dE/d ln V was on average 1.0 eV from the measured one and its dE/dP 7 meV per GPa, though a soft crystal's error per GPa can be many times that, and those tests say nothing of a magnet's slopes."}, "notes": ["The remaining notes are on the crystal's structure and ground state.", "In our tests on five chlorides and bromides, the gap in r²SCAN with a U was up to 1.5 eV too narrow. We have tested no fluoride, whose gap may be several eV too narrow.", "r²SCAN+U can choose the wrong magnetic order, or give one to a crystal that really has none.", "With a U, an order of the d orbitals can distort a crystal far more than it really does."], "caution": "Some of these results are doubtful; see the notes after them.", "structure": {"cell": {"a": 4.969, "b": 8.768, "c": 9.358, "beta": 90.26}, "sites": [["Fe", "2a", 0, 0, 0], ["Fe", "2b", 0, 0.3401, 0.5], ["Ti", "4c", 0.008, 0.6717, 0.2507], ["F", "4c", 0.1211, 0.5123, 0.6328], ["F", "4c", 0.1411, 0.8278, 0.135], ["F", "4c", 0.1641, 0.8128, 0.6327], ["F", "4c", 0.1836, 0.1828, 0.6314], ["F", "4c", 0.1865, 0.5256, 0.1341], ["F", "4c", 0.2062, 0.1552, 0.1328]], "relaxed_in": "r²SCAN+U (U = 2.5 eV on Fe and 1.4 eV on Ti)", "starting_structure": "a calculated one from the Alexandria database"}, "values": {"gap_slope_with_pressure_meV_per_GPa": null, "gap_slope_with_log_volume_eV": null, "least_direct_gap_slope_with_log_volume_eV": null, "log_moment_slope_with_log_volume": null, "hydrostatic_bulk_modulus_GPa": null}, "ground_state": {"method": "r²SCAN+U", "program": "dft", "energy_above_hull_meV_per_atom": 9, "band_gap_eV": 1.66, "magnetic_order": "antiferromagnetic"}, "notes_on_the_results": {"notes": ["Under pressure the cell has a strain that costs next to nothing, so no slope is given.", "Its elastic constants didn't settle whether the structure is mechanically stable, and these results are for it with its symmetry kept.", "The remaining notes are on the crystal's structure and ground state.", "The crystal's relaxation began in space group P-31c with 16 atoms in the primitive cell, and didn't keep that symmetry.", "The crystal lies 9 meV per atom above another structure of this formula, one from our own calculations in space group P-1."]}, "run_times": {"this_property": ["r²SCAN+U relaxation in a fixed cell, 7 runs (32 atoms, 96 k-points, spin-polarised): from 2.1 min (1 step) to 36 min (12 steps) on 16 vCPUs, summing to 2.4 h."]}}